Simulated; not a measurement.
{"formula": "Ba4Ti3O10", "space_group": "Fmm2", "property": "dielectric response", "method": {"name": "r²SCAN perturbation theory, at 0 K", "program": "dft", "known_error": "In our tests against measurements, in r²SCAN, electronic permittivities under 5, in transition metals' compounds, were typically 10% off (4 crystals), and static ones from 20 to 40 were 16% off (20, mostly measured at room temperature)."}, "notes": ["The indices and the reflectance, at normal incidence, hold well below the gap and above the vibrations, and the polarisability is by Clausius and Mossotti's relation. A single permittivity is a mean over directions, and the single index and the reflectance follow from the mean electronic permittivity. The principal indices are listed lowest first, and the birefringence is their spread.", "Tensors have x along a and y in the plane of a and b, and a Born tensor is that of the atom at its site's listed position, with a row for each direction of the field. An element's sites are numbered in the structure's order.", "The listed frequencies are harmonic, at Γ and transverse, with each degenerate set given once. Stability away from Γ wasn't calculated.", "The static permittivity is for a cell that keeps its shape, so it leaves out any part from a piezoelectric strain.", "The remaining notes are on the crystal's structure and ground state.", "The gap in r²SCAN is typically 20 to 30% too narrow, by our tests."], "structure": {"cell": {"a": 5.702, "b": 29.161, "c": 5.723}, "sites": [["Ba", "8c", 0, 0.0677, 0], ["Ba", "8c", 0, 0.2015, 0.0015], ["Ti", "4a", 0, 0, 0.4856], ["Ti", "8c", 0, 0.1374, 0.4878], ["O", "8c", 0, 0.068, 0.5159], ["O", "8c", 0, 0.2036, 0.5151], ["O", "8d", 0.244, 0, 0.2691], ["O", "16e", 0.2446, 0.1369, 0.2669]], "relaxed_in": "r²SCAN", "starting_structure": "a calculated one from the Materials Project"}, "values": {"static_permittivity": 36.7, "electronic_permittivity": 4.99, "ionic_permittivity": 31.7, "refractive_index": 2.23, "principal_refractive_indices": [2.197, 2.249, 2.255], "birefringence": 0.058, "reflectance_below_the_gap": 0.146, "electronic_polarisability_Å3_per_formula_unit": 32.4, "static_permittivity_tensor": [[44.5, 0, 0], [0, 36.8, 0], [0, 0, 28.8]], "electronic_permittivity_tensor": [[5.08, 0, 0], [0, 5.06, 0], [0, 0, 4.83]], "born_charges_e": [{"site": "Ba1", "mean": 2.68, "tensor": [[2.81, 0, 0], [0, 2.45, 0], [0, -0.04, 2.78]]}, {"site": "Ba2", "mean": 2.83, "tensor": [[2.68, 0, 0], [0, 3.15, 0.02], [0, -0.17, 2.66]]}, {"site": "Ti1", "mean": 5.89, "tensor": [[6.27, 0, 0], [0, 5.97, 0], [0, 0, 5.43]]}, {"site": "Ti2", "mean": 5.84, "tensor": [[6.22, 0, 0], [0, 5.71, 0.06], [0, 0.18, 5.6]]}, {"site": "O1", "mean": -2.95, "tensor": [[-2.01, 0, 0], [0, -4.81, -0.02], [0, -0.07, -2.02]]}, {"site": "O2", "mean": -2.81, "tensor": [[-2.13, 0, 0], [0, -4.14, -0.14], [0, -0.27, -2.15]]}, {"site": "O3", "mean": -2.83, "tensor": [[-3.57, 0, 1.49], [0, -1.79, 0], [1.29, 0, -3.12]]}, {"site": "O4", "mean": -2.86, "tensor": [[-3.57, -0.02, 1.45], [0.01, -1.77, -0.02], [1.3, 0.03, -3.23]]}], "infrared_active_frequencies_cm-1": [64, 82, 82, 104, 108, 117, 149, 165, 168, 170, 179, 184, 186, 212, 226, 239, 256, 260, 267, 274, 285, 293, 299, 302, 309, 316, 329, 329, 451, 457, 462, 479, 495, 496, 515, 525, 595, 636, 652], "permittivity_that_each_adds": [0.05, 0.07, 0.06, 0.0, 0.09, 1.84, 0.11, 4.66, 2.53, 0.0, 2.03, 0.11, 0.02, 0.24, 5.83, 1.98, 1.84, 0.78, 2.16, 0.02, 2.72, 2.08, 0.04, 1.12, 0.39, 0.35, 0.02, 0.01, 0.02, 0.0, 0.02, 0.24, 0.01, 0.02, 0.0, 0.23, 0.0, 0.0, 0.0], "other_optical_frequencies_cm-1": [65, 104, 169, 226, 278, 311, 317, 343, 469], "highest_polar_longitudinal_frequency_cm-1": 675}, "ground_state": {"method": "r²SCAN", "program": "dft", "energy_above_hull_meV_per_atom": 3, "magnetic_order": "none"}, "notes_on_the_results": {"notes": ["Of the 31.7 that the ions add to the mean permittivity, 5.83 comes from the vibration at 226 cm⁻¹ (kinetic energy 56% Ti and 41% O), 4.66 from that at 165 cm⁻¹ (52% O, 34% Ba and 13% Ti) and 2.72 from that at 285 cm⁻¹ (63% O and 35% Ti). The lowest vibration that adds 0.1 or more is at 117 cm⁻¹ (90% Ba), and adds 1.84. The polar vibrations' mean frequency, weighted by what each adds and taken over inverse squares, is 199 cm⁻¹.", "The lowest optical vibration's kinetic energy is 74% Ba, 14% Ti and 12% O, and the highest one's 89% O."]}, "run_times": {"this_property": ["r²SCAN DFPT Γ-point phonons, permittivity and Born charges with their ground state (17 atoms, 60 k-points, 144-point k-mesh for the field's response in a reduced basis): 19 min on 16 vCPUs (Intel Xeon)."]}}